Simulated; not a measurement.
{"formula": "LaPtSn", "space_group": "Pnma", "property": "relaxed structure and formation energy", "method": {"name": "r²SCAN", "program": "our DFT code", "known_error": "On alloys and other crystals with few anions or none in our tests, it missed measured formation enthalpies by 0.05 eV per atom and volumes by 1.5% on average. Its competing phases and elements may have used one too. Put on one zero, their energies agreed within 0.13 meV per atom in nine of ten, but about one magnetic run in fifty ended in another state."}, "notes": ["A learned potential took the relaxation's first steps, and DFT finished it. No distortion of lower symmetry was looked for, except any that an order of spins or orbitals brings, so the crystal may be unstable against one.", "The values with spin–orbit coupling rest on a further run, with no atom moved. All the others leave it out. In our tests on six compounds, our DFT code and VASP differed by 0.01 eV per atom on average in the coupling's effect on the formation energy.", "The hull is built from a list of measured and predicted phases of these elements, in the same method. Most of those were relaxed by a learned potential and then loosely by DFT, which in a few left the potential's cell as it was.", "In our tests the cohesive energies of 22 transition metals missed by 0.4 eV per atom on average, and a compound carries its elements' errors in proportion.", "The states at the Fermi level are averaged over about 0.1 eV.", "The formation energy is relative to double hcp La, fcc Pt and grey Sn.", "A real form can lie above another if it is made at high pressure or temperature. DFT can also misrank two forms, as r²SCAN puts rutile above anatase, and hcp Co above bcc.", "r²SCAN puts grey tin, the reference for Sn, about 0.1 eV per atom too far below white tin, the metal (against the real difference in Mehl et al., arXiv:2010.07168). So a metal's formation energy can be about 0.1 eV too high for each Sn atom, as our fit to measured intermetallics also finds, with a wide scatter. That changes its energy above the hull only where elemental Sn is a competing phase."], "values": {"formation_energy_eV_per_atom": -1.145, "energy_above_hull_meV_per_atom": 14, "cohesive_energy_eV_per_atom": 5.44, "band_gap_eV": 0.0, "states_at_fermi_level_per_eV_per_atom": 0.67, "unenhanced_sommerfeld_coefficient_mJ_per_K2_per_mol_of_atoms": 1.58, "density_g_per_cm3": 10.37, "volume_Å3_per_atom": 24.17, "magnetic_order": "none", "formation_energy_with_spin_orbit_eV_per_atom": -1.132, "band_gap_with_spin_orbit_eV": 0.0, "states_at_fermi_level_with_spin_orbit_per_eV_per_atom": 0.67, "dimensions_of_bonding": 3, "is_polar": false, "nearest_neighbours_Å": {"Pt–Sn": 2.75, "La–Pt": 3.14}, "neighbours": {"La": "6 Pt at 3.14 to 3.63 Å, 6 Sn at 3.29 to 3.45 Å and 4 La (2 at 3.91 and 2 at 3.95 Å)", "Pt": "4 Sn (2 at 2.75, 1 at 2.79 and 1 at 2.92 Å) and 6 La at 3.14 to 3.63 Å", "Sn": "4 Pt (2 at 2.75, 1 at 2.79 and 1 at 2.92 Å) and 6 La at 3.29 to 3.45 Å"}, "shortest_distances_of_other_pairs_Å": {"Sn–Sn": 3.8}, "lowest_mixture_of_other_formulas": [{"formula": "La2Pt2Sn", "space_group": "P4/mbm", "share_of_atoms": 0.455, "formation_energy_eV_per_atom": -1.189, "structure_is_from": "Alexandria"}, {"formula": "La3Pt4Sn6", "space_group": "P2_1/m", "share_of_atoms": 0.394, "formation_energy_eV_per_atom": -0.992, "structure_is_by_analogy": true}, {"formula": "La2PtSn2", "space_group": "C2/m", "share_of_atoms": 0.151, "formation_energy_eV_per_atom": -1.047, "structure_is_from": "Alexandria"}], "energy_above_that_mixture_meV_per_atom": -56}, "measured": ["Measured: volume 23.63 Å³/atom (diffraction)."], "structure": {"cell": {"a": 7.624, "b": 4.694, "c": 8.106}, "sites": [["La", "4c", 0.0154, 0.25, 0.1954], ["Pt", "4c", 0.2921, 0.25, 0.9092], ["Sn", "4c", 0.1749, 0.25, 0.5835]], "relaxed_in": "r²SCAN", "before_relaxation": {"source": "a calculated one from the Materials Project", "space_group": "Pnma", "cell": {"a": 7.579, "b": 4.642, "c": 8.046}, "sites": [["La", "4c", 0.0166, 0.25, 0.1933], ["Pt", "4c", 0.2917, 0.25, 0.9074], ["Sn", "4c", 0.1722, 0.25, 0.5826]]}}, "notes_on_the_results": {"notes": ["The crystal lies 14 meV per atom above another structure of this formula, one from the Materials Project in space group P-62m. That structure has a formation energy of −1.159 eV per atom and 23.9 Å³ per atom, and is listed with 9 atoms in its primitive cell. On its own mesh of k-points, that structure's gap is zero in r²SCAN. The Materials Project or the COD lists a sample in that space group.", "The relaxed crystal is itself among the listed phases, one from the Materials Project, and the Materials Project or the COD lists a sample in its space group.", "No lower state came from starting with parallel or opposed spins."]}, "run_times": {"relaxation_and_ground_state": ["The learned potential PET-MAD, first guess at the structure, which DFT may not use (12 atoms): 10 s on 4 vCPUs (Intel Xeon).", "Our DFT code, r²SCAN single point, 7 runs (12 atoms): from 15 s (128 k-points, light settings) to 48 s (128 k-points, spin-polarised, light settings) on 4 vCPUs, summing to 3.6 min.", "Our DFT code, r²SCAN single point, 4 runs: from 10 s (12 atoms, 128 k-points, spin-polarised, light settings) to 30 s (24 atoms, 64 k-points, spin-polarised, light settings) on 16 vCPUs (AMD EPYC), summing to 79 s.", "Our DFT code, r²SCAN relaxation (12 atoms, 128 k-points, 6 steps): 16 s on 16 vCPUs (AMD EPYC).", "Our DFT code, r²SCAN single point with band energies (12 atoms, 160 k-points, bands at 160 k-points): 16 s on 16 vCPUs (Intel Xeon).", "Our DFT code, r²SCAN single point with density of states (12 atoms, 72 k-points, 576-point k-mesh for the density of states): 11 s on 16 vCPUs (AMD EPYC).", "Our DFT code, r²SCAN+SOC single point with density of states (12 atoms, 72 k-points, 576-point k-mesh for the density of states): 48 s on 16 vCPUs (AMD EPYC).", "Together these used 60 vCPU-minutes."]}}